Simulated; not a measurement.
{"formula": "NiPt2Zn4", "space_group": "R-3m", "property": "plasma frequency and Fermi velocity", "method": {"name": "r²SCAN", "program": "The DFT code and BoltzTraP2 26.3.1", "known_error": "In our tests on 28 metals, its plasma frequencies missed the measured ones by 13% in the median and were mostly too high, most of all in the magnets Fe and FeSn, at 1.7 and 2.6 times the measured."}, "notes": ["BoltzTraP2 interpolated the bands from 213 irreducible k-points. The sums over the Fermi surface are at 300 K, without spin–orbit coupling. The plasma frequency is Drude's, unscreened. All electrons are taken to have one mean free path λ, which isn't calculated. Correlations that make electrons heavier are left out."], "values": {"plasma_frequency_eV": 6.02, "rms_fermi_velocity_1e5_m_per_s": 7.53, "resistivity_times_mean_free_path_1e-16_ohm_m2": 10.5, "lowest_plasma_frequency_eV": 5.48, "highest_plasma_frequency_eV": 6.28, "resistivity_times_mean_free_path_along_best_axis_1e-16_ohm_m2": 9.6, "resistivity_times_mean_free_path_along_worst_axis_1e-16_ohm_m2": 13.0}, "structure": {"cell": {"a": 4.224, "c": 19.918}, "sites": [["Ni", "3a", 0, 0, 0], ["Pt", "6c", 0, 0, 0.2555], ["Zn", "6c", 0, 0, 0.128], ["Zn", "6c", 0, 0, 0.3843]], "relaxed_in": "r²SCAN", "starting_structure": "a calculated one from the Alexandria database"}, "ground_state": {"method": "r²SCAN", "program": "dft", "energy_above_hull_meV_per_atom": 55, "magnetic_order": "none"}, "notes_on_the_results": {"notes": ["The plasma frequency is 6.28 eV in the ab plane and 5.48 along c, with a root mean square of 6.02. On their own k-mesh, these sums have 0.36 states per eV and atom at the Fermi level.", "The resistivity times λ is 9.60 × 10⁻¹⁶ Ω m² in the ab plane and 13.0 along c, with a harmonic mean of 10.5."]}, "run_times": {"this_property": ["r²SCAN single point with band energies, 2 runs (7 atoms, 500 k-points): 15 s (bands at 98 k-points) and 15 s (bands at 213 k-points) on 4 vCPUs (AMD EPYC).", "r²SCAN single point with band energies (7 atoms, 500 k-points, bands at 320 k-points): 9 s on 16 vCPUs (AMD EPYC).", "BoltzTraP2, band interpolation and Boltzmann transport, 2 runs (7 atoms, 4 bands): 11 s (98 irreducible k-points) and 12 s (213 irreducible k-points) on 4 vCPUs (AMD EPYC).", "Together these used 5.9 vCPU-minutes."]}}